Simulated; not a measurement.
{"formula": "BeGeN2", "space_group": "Pna2_1", "property": "point defect", "of": {"defect": "Li on Be's site"}, "method": {"name": "HSE06 supercell at one k-point, with the atoms held where r²SCAN left them after a search in PBEsol, and corrected for its size", "program": "VASP 6.6.1, with our DFT code for the band gap and the permittivities, and pydefect 0.10.1 for the correction", "known_error": "Only two deep acceptors' levels were checked, which were 0.06 and 0.13 eV deeper than measured; it binds localised holes less deeply than our study in r²SCAN, by up to 2 eV in the widest gaps."}, "notes": ["Charges from +1 to −1 were calculated, in a supercell of 128 atoms whose images lie 11.3 Å apart. There, at one mean-value k-point, away from Γ, VASP relaxed seven defect structures with PBEsol, and then, with r²SCAN, the best at each charge that the defect held. A relaxation stops, often at its first step in the second functional, once it is predicted to gain under 4 meV more in the first or 8 meV in the second, and that gain is counted. One that runs out of steps may have up to 50 meV left. The size correction (after Kumagai and Oba) uses a static permittivity of 8.6 to 9.8 by axis.", "Only the nearest neighbours are listed, so longer bonds may be left out.", "The remaining notes are on the crystal's structure and ground state.", "The gap in r²SCAN is typically 20 to 30% too narrow, by our tests."], "caution": "Some of these results are doubtful; see the notes after them.", "values": {"host_band_gap_eV": 5.03, "stable_charges": [0, -1], "further_charges_may_be_stable": true, "transition_levels": [{"charges": "0/-1", "above_valence_band_eV": 0.44, "below_conduction_band_eV": 4.58}]}, "structure": {"cell": {"a": 5.144, "b": 5.906, "c": 4.838}, "sites": [["Be", "4a", 0.0803, 0.1251, 0], ["Ge", "4a", 0.09, 0.6246, -0.0002], ["N", "4a", 0.0739, 0.1171, 0.366], ["N", "4a", 0.0892, 0.6326, 0.3856]], "relaxed_in": "r²SCAN", "starting_structure": "a calculated one from the Materials Project"}, "ground_state": {"method": "r²SCAN", "program": "our DFT code", "energy_above_hull_meV_per_atom": 0, "magnetic_order": "none"}, "notes_on_the_results": {"notes": ["VASP then ran HSE06 on two of the defect's structures and on the perfect cell, with the atoms held. Those are the states that were stable in r²SCAN or might become so, and the hybrid hasn't tested any other charge. The valence-band top is the perfect cell's highest level, moved by r²SCAN's step from its k-point to the true top, and the gap of 5.0 eV is HSE06's by our DFT code.", "As the Fermi level rises through the gap, the defect's charge goes from 0 to −1. (0/−1) lies 0.44 eV above the valence-band top and 4.58 eV below the conduction-band bottom. No positive state was found to be stable in the gap (but no starting structure put a second hole into the first one's distortion).", "Counting from the valence-band top, the study from r²SCAN's energies, in the same gap, has (0/−1) at 0.74 eV. That study's energy at a charge of 0 isn't plain r²SCAN's, whose self-interaction tends to spread a carrier. The trapped hole's energy is taken from its orbital, as calculated in the same structure without that carrier.", "At a charge of −1, it has 4 N at 1.92 Å, where Be had 4 N at 1.76 to 1.79 Å. At a charge of 0, with one unpaired electron and 59% of the atoms' spin on one N, it has 4 N at 1.86 to 2.12 Å, where Be had 4 N at 1.76 to 1.79 Å.", "With self-interaction taken out, the study in r²SCAN traps a hole 0.74 eV from the valence-band top, at a charge of 0. Methods can differ by half an eV or more on such a carrier, even on one structure.", "HSE06 often makes so wide a gap too narrow, by a few tenths of an eV or, in the widest, by over 2 eV, so levels may lie further from one edge or both than is given, and one just inside the true gap may be missed."]}, "run_times": {"this_property": ["Our DFT code, r²SCAN single point (16 atoms, 72 k-points): 6 s on 4 vCPUs (AMD EPYC).", "Our DFT code, HSE06 single point (16 atoms, 36 k-points): 20 s on 16 vCPUs (AMD EPYC).", "Our DFT code, r²SCAN single point with band energies (16 atoms, 128 k-points, bands at 4 k-points): 9 s on 4 vCPUs (AMD EPYC).", "Our DFT code, r²SCAN DFPT Γ-point phonons, permittivity and Born charges with their ground state (16 atoms, 72 k-points, further k-points of its own for the field's response): 29 s on 16 vCPUs (AMD EPYC).", "pydefect, finite-size charge corrections, 11 runs: 2 to 5 s each on 4 vCPUs (AMD EPYC), summing to 34 s.", "Its runs, timed or not, include those on the perfect crystal, and the semilocal search for the defect's structures."]}}